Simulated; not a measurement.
{"subject": "Segregation of Ag in place of Ru to the Σ3 (112)[1-10] symmetric tilt boundary of RuAl (CsCl type)", "series": ["Guests in place of Ru at the Σ3 (112)[1-10] symmetric tilt boundary of RuAl (CsCl type), in which the guest changes", "Ag in place of Ru at the grain boundaries of RuAl (CsCl type), in which the boundary changes"], "method": "Plane-wave PAW r²SCAN, at a cutoff of 450 eV, with no spin–orbit coupling, zero-point energy or entropy. The periodic cell has 176 sites and one guest for every 0.87 nm² of the boundary, 9.9 Å from its images. Its size is fixed, and its second boundary, whose atoms are held, is 13.5 Å away. The learned potential PET-MAD proposed forms at the boundary from 30 starts. r²SCAN relaxed 3 of those forms, mostly the likeliest to be lowest. The perfect crystal, in a cell of 128 sites, was searched likewise. Throughout, the perfect crystal included, the guest replaces one Ru atom. It may prefer another sort of site, which isn't compared here. A guest beside a vacancy wasn't tried, and a large one may lie lower there. Relaxations ran to 0.015 eV/Å, looser than the program's default, on 4 k-points with a Gaussian smearing of 0.25 eV. Each energy is a single point on 24 k-points, at a smearing of 0.15 eV, with a search for lower electronic states, extrapolated to no smearing. In those the program solves a few k-points and interpolates to the rest, which isn't its default, and the search's trials take a coarser mesh. The other cells' meshes are about as dense. The other methods are such single points on r²SCAN's lowest structures, scaled to their own volume of RuAl: PBEsol (360 eV, lengths × 0.9975) and RPBE (360 eV, lengths × 1.0131). Neighbours are an element's atoms up to 1.25 times as far as its nearest. A segregation energy is a form's energy less that of the guest's lowest form in the perfect crystal, so a negative one means that the boundary binds it. Whether the guest would dissolve or precipitate isn't tested.", "known_errors": "In our tests on 6 cases in conducting compounds, twice the area moved the lowest segregation energy by 0.03 eV on average (3% of the mean size, and at most 0.05 eV), and the change in the work of separation by 0.02 eV on average (2% of the mean size, and at most 0.03 eV). Harder searches on other potentials found a form over 0.05 eV lower, in the bulk or at the boundary, in 1 of 20 random cases, and on the faces in 1 of 20. The wider cells were of NiAl, RuAl and TiN, the searches were in those, ZrN and TaN, and neither had a silicide or an antisite.", "lab_check": "Too few measurements could be compared to pass or fail our segregation energies in conducting compounds. Against the only one, a loosely measured free energy in NiAl, r²SCAN bound the guest too strongly, by 438% of the measured size.", "clean_boundary": {"method": "r²SCAN", "crystal": "CsCl type", "sigma": 3, "disorientation_deg": 60.0, "energy_J_m2": 0.633, "excess_volume_A": 0.14, "work_of_separation_J_m2": 4.86, "roomiest_hole_radius_A": 1.87, "roomiest_hole_radius_in_the_bulk_A": 1.67, "repeat_in_coincidence_cells": 1, "found_by": "A search of 1,492 trials on interatomic potentials, ranked by the learned PET-MAD, varied the grains' slide, the boundary's number of atoms and its repeat, at the crystal's composition. r²SCAN relaxed the lowest candidates, and this is the lowest of those that ended soundly, or the simplest that ties with it."}, "doubts": ["Some of these results are doubtful; see the notes after them."], "in_the_perfect_crystal": [{"form": "in place of Ru", "r²SCAN": {"site_without_the_guest": {"neighbours": "8 Al at a mean 2.58 Å and 6 Ru at a mean 2.98 Å", "Voronoi_volume_A3": 13.3}, "guest_to_neighbours_A": {"Al": [2.69, 2.69, 2.69, 2.69, 2.69, 2.69, 2.69, 2.69], "Ru": [2.94, 2.94, 2.94, 2.94, 2.94, 2.94]}, "guest_Voronoi_volume_A3": 14.4, "largest_move_of_the_host_A": 0.11, "guest_Bader_charge_e": -1.0}}], "at_the_boundary": [{"form": "in place of Ru, on the plane (the roomiest site)", "such_places_per_nm2": 4.59, "r²SCAN": {"site_without_the_guest": {"neighbours": "8 Al at a mean 2.64 Å and 6 Ru at a mean 2.98 Å", "Voronoi_volume_A3": 14.0}, "guest_to_neighbours_A": {"Al": [2.65, 2.67, 2.7, 2.7, 2.76, 2.76, 2.76, 2.76], "Ru": [2.96, 2.96, 2.96, 2.96, 3.02, 3.02]}, "guest_Voronoi_volume_A3": 14.9, "largest_move_of_the_host_A": 0.12, "guest_Bader_charge_e": -0.98, "segregation_energy_eV": -0.01}}, {"form": "in place of Ru, 1.3 Å from the plane", "such_places_per_nm2": 9.18, "r²SCAN": {"site_without_the_guest": {"neighbours": "6 Ru at a mean 2.89 Å and 7 Al at a mean 2.62 Å", "Voronoi_volume_A3": 13.6}, "guest_to_neighbours_A": {"Al": [2.62, 2.67, 2.67, 2.67, 2.69, 2.76, 2.76], "Ru": [2.69, 2.89, 2.92, 2.92, 2.92, 2.92]}, "guest_Voronoi_volume_A3": 14.5, "largest_move_of_the_host_A": 0.13, "guest_Bader_charge_e": -0.89, "segregation_energy_eV": -0.01}}, {"form": "in place of Ru, 2.5 Å from the plane (the tightest site)", "such_places_per_nm2": 9.18, "r²SCAN": {"site_without_the_guest": {"neighbours": "8 Al at a mean 2.58 Å and 6 Ru at a mean 3.01 Å", "Voronoi_volume_A3": 13.3}, "guest_to_neighbours_A": {"Al": [2.66, 2.66, 2.67, 2.68, 2.71, 2.71, 2.71, 2.73], "Ru": [2.93, 2.93, 2.95, 2.98, 2.98, 3.0]}, "guest_Voronoi_volume_A3": 14.4, "largest_move_of_the_host_A": 0.13, "guest_Bader_charge_e": -1.01, "segregation_energy_eV": 0.35}}], "lowest_form": {"segregation_energy_eV": {"r²SCAN": -0.01, "PBEsol": -0.07, "RPBE": -0.08}, "agreement": "In PBEsol and RPBE the boundary binds the guest. In r²SCAN the value is within 0.05 eV of zero. They span 0.07 eV, or 88% of the largest."}, "cohesion": {"method": "The cell is parted at the weakest cut that was found for the clean boundary (others may be as weak) by 13 Å of vacuum, with a dipole correction, and relaxed. The change in the work of separation is the guest's energy on the faces less that in its lowest form at the boundary (Rice and Wang's measure), so a positive one strengthens it and a negative one embrittles it. This is ideal brittle parting, with no plasticity, and it matters only as far as the guest gathers there. r²SCAN relaxed 2 of the potential's forms on the faces.", "lab_check": "Too few measurements could be compared to pass or fail our changes to cohesion in conducting compounds. r²SCAN had the right sign for 0 of 2 guests that mechanical tests find to strengthen NiAl's boundaries, or for 2 of 2 with the guest left where the cut finds it. No other compound was checked.", "doubts": ["Some of these results are doubtful; see the notes after them."], "with_the_guest_in_its_lowest_form_on_or_just_under_either_face": {"form": "in place of Ru, in the outermost plane of a face that ends in Al and Ru", "r²SCAN": {"site_without_the_guest": {"neighbours": "5 Al at a mean 2.57 Å and 3 Ru at a mean 2.85 Å"}, "guest_to_neighbours_A": {"Al": [2.62, 2.71, 2.71, 2.71, 2.74], "Ru": [2.94, 2.94, 3.0]}, "largest_move_of_the_host_A": 0.24, "guest_Bader_charge_e": -0.7, "change_in_work_function_eV": -0.05, "segregation_energy_eV": -1.39}, "change_in_work_of_separation_eV_per_guest": {"r²SCAN": -1.38, "PBEsol": -1.43, "RPBE": -1.42}, "at_this_coverage": {"r²SCAN": {"J_m2": -0.25, "percent_of_the_clean_work": -5.2}}, "agreement": "The methods agree on the sign. In r²SCAN, PBEsol and RPBE it lowers the work of separation of the boundary. They span 0.05 eV, or 3% of the largest."}, "with_the_guest_left_where_that_cut_finds_it": "the same form", "notes_on_the_results": {"doubts": ["In r²SCAN, on the faces, the cell without the guest is magnetic, which may be an artefact."]}}, "structure": {"about": "The lowest form at the boundary, relaxed in r²SCAN, in Å, from the guest outwards. The boundary is normal to z.", "cell": [[8.437, 5.167, 0.0], [-8.437, 5.167, 0.0], [0.0, 0.0, 27.069]], "atoms": "Ag 0.00 0.00 0.00; Al 0.00 2.65 0.00; Al 0.00 -2.67 0.00; Al 0.00 -0.80 -2.58; Al 0.00 -0.80 2.58; Al -2.18 0.93 -1.41; Al -2.18 0.94 1.41; Al 2.18 0.93 -1.41; Al 2.18 0.94 1.41; Ru 2.11 -1.65 1.27; Ru -2.11 -1.65 1.27; Ru -2.10 -1.65 -1.27; Ru 2.11 -1.65 -1.27; Ru 0.00 1.79 -2.44; Ru 0.00 1.79 2.44; Ru 0.00 -3.35 2.46; Ru 0.00 -3.36 -2.46; Ru 4.21 -0.01 0.00; Ru -4.22 -0.01 0.00; Ru -2.11 3.51 -1.27; Ru 2.12 3.51 -1.27; Ru 2.12 3.51 1.27; Ru -2.12 3.51 1.27; Ru -2.11 0.04 -3.75; Ru -2.11 0.04 3.75; Ru 2.11 0.04 3.75; Ru 2.11 0.04 -3.75; Al -4.22 2.56 0.00; Al 4.23 2.56 0.00; Al -4.22 -0.77 -2.52; Al -4.22 -0.77 2.52; Al 4.22 -0.77 2.52; Al 4.23 -0.77 -2.52; Al -2.10 -2.55 3.76; Al 2.10 -2.55 3.76; Al -2.10 -2.55 -3.76; Al 2.10 -2.55 -3.76; Al 0.00 0.91 -4.92; Al 0.00 0.92 4.93; Al -2.11 2.61 -3.75; Al 2.12 2.61 -3.75; Al -2.11 2.61 3.75; Al 2.12 2.61 3.75; Al 0.00 4.38 -2.51; Al 0.00 4.38 2.51; Ru 0.00 5.16 0.00; Ru 0.00 -1.68 -4.96; Ru 0.00 -1.68 4.96; Ru -4.24 1.82 -2.48; Ru -4.24 1.82 2.48; Ru 4.25 1.82 -2.48; Ru 4.25 1.82 2.48; Ru 0.00 3.49 -4.93; Ru 0.00 3.49 4.93; Al 0.00 -4.25 4.93; Al 0.00 -4.26 -4.93; Al -6.33 0.91 -1.36; Al -6.33 0.91 1.36; Al 6.33 0.91 -1.36; Al 6.33 0.91 1.36; Al -4.22 0.92 -4.93; Al 4.22 0.92 -4.93; Al 4.22 0.92 4.93; Al -4.22 0.92 4.93; Al 2.11 -0.83 -6.18; Al -2.11 -0.83 -6.18; Al -2.11 -0.83 6.18; Al 2.11 -0.83 6.18; Ru -4.22 -1.67 4.94; Ru -4.22 -1.67 -4.94; Ru 4.22 -1.67 -4.94; Ru 4.22 -1.67 4.94; Ru -2.11 1.75 -6.17; Ru 2.11 1.75 -6.17; Ru 2.11 1.75 6.17; Ru -2.11 1.75 6.17; Ru -6.33 0.03 -3.74; Ru 6.33 0.04 3.74; Ru -6.33 0.04 3.74; Ru 6.33 0.03 -3.74; Ru 2.11 -3.42 6.18; Ru 2.11 -3.42 -6.17; Ru -2.11 -3.42 -6.18; Ru -2.11 -3.42 6.18; Ru 0.00 0.06 -7.37; Ru 0.00 0.06 7.37; Al 0.00 -2.53 -7.38; Al 0.00 -2.53 7.38; Al 0.00 2.64 -7.36; Al 0.00 2.64 7.37; Ru 4.22 0.06 -7.37; Ru -4.22 0.06 -7.37; Ru -4.22 0.06 7.37; Ru 4.22 0.06 7.37; Al 4.22 -2.52 7.37; Al 4.22 -2.53 -7.37; Al -4.22 -2.53 -7.37; Al -4.22 -2.52 7.37; Al 6.33 -0.84 -6.17; Al -6.33 -0.83 6.17; Al -6.33 -0.84 -6.17; Al 6.33 -0.83 6.17; Al 2.11 0.89 -8.62; Al -2.11 0.89 -8.62; Al -2.11 0.89 8.62; Al 2.11 0.89 8.62; Ru 0.00 -5.12 -7.37; Ru 0.00 -5.11 7.37; Ru 2.11 -1.69 -8.61; Ru -2.11 -1.69 -8.61; Ru 2.11 -1.69 8.61; Ru -2.11 -1.69 8.61; Ru 2.11 3.48 -8.61; Ru -2.11 3.48 -8.61; Ru 2.11 3.48 8.61; Ru -2.11 3.48 8.61; Al 0.00 -0.81 -9.79; Al 0.00 -0.81 9.79; Ru 0.00 1.77 -9.80; Ru 0.00 1.77 9.80; Ru 0.00 -3.40 -9.80; Ru 0.00 -3.40 9.80; Al 4.22 -0.81 -9.79; Al -4.22 -0.81 -9.79; Al 4.22 -0.81 9.79; Al -4.22 -0.81 9.79; Al 0.00 4.36 -9.79; Al 0.00 4.36 9.79; Al 6.33 0.89 -8.62; Al -6.33 0.89 -8.62; Al -6.33 0.89 8.62; Al 6.33 0.89 8.62; Ru 4.22 1.77 -9.80; Ru -4.22 1.77 -9.80; Ru -4.22 1.77 9.80; Ru 4.22 1.77 9.80; Ru -2.11 0.00 -11.08; Ru 2.11 0.00 -11.08; Ru -2.11 0.00 11.08; Ru 2.11 0.00 11.08; Al 2.11 2.58 -11.02; Al -2.11 2.58 -11.02; Al 2.11 -2.58 -11.02; Al -2.11 -2.58 -11.02; Al -2.11 2.58 11.02; Al 2.11 2.58 11.02; Al 2.11 -2.58 11.02; Al -2.11 -2.58 11.02; Al 0.00 0.89 -12.17; Al 0.00 0.89 12.17; Ru 0.00 -1.71 -12.28; Ru 0.00 -1.71 12.28; Ru 0.00 3.45 -12.28; Ru 0.00 3.45 12.28; Ru 6.33 0.00 -11.08; Ru -6.33 0.00 -11.08; Ru 6.33 0.00 11.08; Ru -6.33 0.00 11.08; Al 0.00 -4.28 -12.17; Al 0.00 -4.28 12.17; Al -4.22 0.89 -12.17; Al 4.22 0.89 -12.17; Al -4.22 0.89 12.17; Al 4.22 0.89 12.17; Ru -4.22 -1.71 -12.28; Ru 4.22 -1.71 -12.28; Ru -4.22 -1.71 12.28; Ru 4.22 -1.71 12.28; Al -2.11 -0.73 -13.53; Al 2.11 -0.73 -13.53; Ru -2.11 1.83 -13.53; Ru 2.11 1.83 -13.53; Ru -2.11 -3.33 -13.53; Ru 2.11 -3.33 -13.53; Al -6.33 -0.73 -13.53; Al 6.33 -0.73 -13.53"}, "notes_on_the_results": {"doubts": ["In r²SCAN, at the boundary, the cell without the guest is magnetic, which may be an artefact."]}, "run_times": ["relaxations with the learned potential PET-MAD, which propose the guest's sites, 3 runs (128 to 176 atoms): 43 to 185 s each on 16 vCPUs (AMD EPYC, Intel Xeon).", "r²SCAN relaxation, 7 runs (128 to 176 atoms): 93 to 270 s each on 8 vCPUs (AMD EPYC).", "r²SCAN single point, with a search for lower electronic states, in the DFT code (128 atoms): 162 s on 16 vCPUs (AMD EPYC).", "r²SCAN single point, with a search for lower electronic states, in the DFT code, 7 runs (128 to 176 atoms): 36 to 142 s each on one H200.", "PBEsol stresses of the perfect crystal, for its lattice, in the DFT code (2 atoms): 5 s on 16 vCPUs (AMD EPYC).", "PBEsol single point, with a search for lower electronic states, in the DFT code (128 atoms): 18 s on one H100.", "PBEsol single point, with a search for lower electronic states, in the DFT code, 5 runs (128 to 176 atoms): 17 to 34 s each on one H200.", "RPBE stresses of the perfect crystal, for its lattice, in the DFT code (2 atoms): 5 s on 16 vCPUs (AMD EPYC).", "RPBE single point, with a search for lower electronic states, in the DFT code, 4 runs (128 to 176 atoms): 18 to 42 s each on one H200.", "RPBE single point, with a search for lower electronic states, in the DFT code, 2 runs (128 to 176 atoms): 21 to 40 s each on one H100.", "r²SCAN relaxation, 2 runs (176 atoms): 25 to 30 s each on one H200.", "r²SCAN relaxation, 2 runs (176 atoms): 1,102 to 1,909 s each on 16 vCPUs (AMD EPYC)."]}